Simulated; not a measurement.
{"formula": "TlMnF3", "space_group": "Pm-3m", "property": "magnetic ground state among collinear orders", "method": {"name": "r²SCAN+U (U = 1.7 eV on Mn)", "program": "dft", "known_error": "On oxides and halides with a U in our tests, it told rightly whether a magnet has a net moment or is an antiferromagnet in 158 of 184, missed measured ordered moments by 0.3 μB on average, and gave an order to 10 of 11 that really have none. Its competing phases and elements may have used any of our builds. Put on one zero, their energies agreed within 0.13 meV per atom in nine of ten, but about one magnetic run in fifty ended in another state."}, "notes": ["The moments are spins alone, and a site's is that within a sphere whose radius is about 0.4 of its atom's shortest bond.", "The values with spin–orbit coupling rest on a further run, with no atom moved and the spins started along c. All the others leave it out.", "In our tests on five chlorides and bromides, the gap in r²SCAN with a U was up to 1.5 eV too narrow. We have tested no fluoride, whose gap may be several eV too narrow.", "With spin–orbit coupling a gap in r²SCAN+U is usually too narrow, so it needn't be nearer the real one than the gap without."], "caution": "Some of these results are doubtful; see the notes after them.", "structure": {"cell": {"a": 4.242}, "sites": [["Tl", "1a", 0, 0, 0], ["Mn", "1b", 0.5, 0.5, 0.5], ["F", "3c", 0, 0.5, 0.5]], "relaxed_in": "r²SCAN+U (U = 1.7 eV on Mn)", "starting_structure": "a calculated one from the Materials Project"}, "values": {"magnetic_order": "antiferromagnetic", "kind_of_order_is_decided_in_this_method": true, "net_moment_μB_per_formula_unit": 0.0, "site_moments_μB": {"Mn": [4.26, -4.26]}, "with_spin_orbit": {"sizes_of_spin_moments_μB": {"Mn": 4.26}}, "without_it_on_the_same_k_points": {"sizes_of_spin_moments_μB": {"Mn": 4.26}}, "list_of_orders": [{"order": "the ground state's order (spins opposed in all of the Mn–Mn pairs at 4.25 Å)", "energy_meV_per_magnetic_atom": -25}, {"order": "spins opposed in 2/3 of the Mn–Mn pairs at 4.25 Å", "energy_meV_per_magnetic_atom": -17.8}, {"order": "spins opposed in 1/3 of the Mn–Mn pairs at 4.25 Å", "energy_meV_per_magnetic_atom": -9.5}, {"order": "parallel spins", "energy_meV_per_magnetic_atom": 0}]}, "ground_state": {"method": "r²SCAN+U", "program": "dft", "energy_above_hull_meV_per_atom": 0}, "notes_on_the_results": {"notes": ["By their coarse meshes of k-points, the list's energies can be several meV off.", "Spins are opposed in all of the Mn–Mn pairs at 4.24 Å and in none at 6.00 Å. The spins form alternating (111) layers, 2.4 Å apart. The pairs that F bridges at over 140° are Mn–F–Mn at 4.24 Å (180°), all opposed.", "This is the lowest state found from four collinear starts. The list's distances and energies, per Mn, are from rougher runs with fewer k-points, on the structure relaxed from parallel spins. With the two compared states relaxed and with the full k-points, this state lies 26 meV per Mn below parallel spins."]}}